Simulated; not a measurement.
{"series": "dissociative adsorption, as the site's atoms change (reaction: PH₃(g) → PH₂* + H*; crystal: GaAs; face: (110); cover of the other sites: none; site: two bonded surface atoms)", "what_changes": "the site's atoms", "about": "These values are gathered from the members' own records, and the series may have further members that aren't given here. A pair of members is compared in the methods that have both. The methods disagree on it if two put it in opposite orders, each by more than any stated margin, and it's otherwise too close to tell if one is within that margin. Signs are counted likewise. A percentage is null where the mean size is within the margin. Agreement between methods doesn't show that they're right.", "quantities": [{"quantity": "the barrier from the lowest earlier minimum on the surface to the saddle, in eV", "methods_and_checks": ["Plane-wave PAW DFT on slabs in the DFT code, with no zero-point terms. A learned potential proposed the structures, r²SCAN+rVV10 converged them, and any other method is a single point on those. This sort of step missed our check against measurements. Against 3 measured activation energies of hydrides' and HCl's sticking on Si(001) and Ge(001), with zero-point terms added and the lowest of our mechanisms for each, r²SCAN+rVV10 was off by 0.33 eV on average (98% of their mean size), and too low in each. On the same structures the error was 0.26 eV (77%) in HSE06-D3(BJ), 0.21 eV (62%) in rev-vdW-DF2, 0.19 eV (57%) in RPBE. An apparent activation energy of sticking is only a rough measure of the saddle's energy from the gas. RPBE has no dispersion term, so can put a state that dispersion binds, as it does a large adsorbed molecule, far too high. The methods' agreement is therefore also counted without it."], "members": [{"member": "at two bonded surface atoms (bare Al and bare As)", "r²SCAN+rVV10": 1.37, "HSE06-D3(BJ)": 1.43, "rev-vdW-DF2": 1.32, "RPBE": 1.31, "ωB97M-V": 1.67}, {"member": "at two bonded surface atoms (bare Ga and bare As)", "r²SCAN+rVV10": 1.38, "HSE06-D3(BJ)": 1.44, "rev-vdW-DF2": 1.35, "RPBE": 1.34, "ωB97M-V": 1.69}, {"member": "at two bonded surface atoms (bare Ga and bare Bi)", "note": "Its own record lists a doubt.", "r²SCAN+rVV10": 1.62, "HSE06-D3(BJ)": 1.68, "rev-vdW-DF2": 1.49, "RPBE": 1.49, "ωB97M-V": 1.9}, {"member": "at two bonded surface atoms (bare Ga and bare N)", "note": "In its lowest product a fragment is also bonded to a further atom of the surface, and other members may have missed such a form.", "r²SCAN+rVV10": 0.98, "HSE06-D3(BJ)": 1.02, "rev-vdW-DF2": 0.92, "RPBE": 0.91, "ωB97M-V": 1.17}, {"member": "at two bonded surface atoms (bare Ga and bare P)", "r²SCAN+rVV10": 1.2, "HSE06-D3(BJ)": 1.26, "rev-vdW-DF2": 1.16, "RPBE": 1.15, "ωB97M-V": 1.52}, {"member": "at two bonded surface atoms (bare Ga and bare Sb)", "note": "In its lowest product a fragment is also bonded to a further atom of the surface, and other members may have missed such a form. Its reaction energy is for the product in which PH₂ goes to the Sb atom and H to the Ga atom, and its other values are for a path on which PH₂ goes to the Ga atom and H to the Sb atom.", "r²SCAN+rVV10": 1.47, "HSE06-D3(BJ)": 1.54, "rev-vdW-DF2": 1.35, "RPBE": 1.36, "ωB97M-V": 1.75}, {"member": "at two bonded surface atoms (bare In and bare As)", "note": "Its own record lists a doubt.", "r²SCAN+rVV10": 1.53, "HSE06-D3(BJ)": 1.6, "rev-vdW-DF2": 1.47, "RPBE": 1.43, "ωB97M-V": 1.8}], "agreement": {"margin": 0.03, "all methods but RPBE": {"on_each_member's_sign": {"agree": 7, "disagree": 0}, "on_each_pair's_order": {"agree": 17, "disagree": 0, "too_close_to_tell": 4}}, "all methods": {"on_each_member's_sign": {"agree": 7, "disagree": 0}, "on_each_pair's_order": {"agree": 17, "disagree": 0, "too_close_to_tell": 4}}, "HSE06-D3(BJ) against r²SCAN+rVV10": {"on_each_member's_sign": {"agree": 7, "disagree": 0}, "on_each_pair's_order": {"agree": 20, "disagree": 0, "too_close_to_tell": 1}, "mean_difference": 0.06, "mean_absolute_difference_as_percent_of_the_mean_size": 4.4, "mean_absolute_difference_in_changes_between_members_as_percent_of_their_mean_size": 4.1}, "rev-vdW-DF2 against r²SCAN+rVV10": {"on_each_member's_sign": {"agree": 7, "disagree": 0}, "on_each_pair's_order": {"agree": 17, "disagree": 0, "too_close_to_tell": 4}, "mean_difference": -0.07, "mean_absolute_difference_as_percent_of_the_mean_size": 5.1, "mean_absolute_difference_in_changes_between_members_as_percent_of_their_mean_size": 17.5}, "ωB97M-V against r²SCAN+rVV10": {"on_each_member's_sign": {"agree": 7, "disagree": 0}, "on_each_pair's_order": {"agree": 20, "disagree": 0, "too_close_to_tell": 1}, "mean_difference": 0.279, "mean_absolute_difference_as_percent_of_the_mean_size": 20.4, "mean_absolute_difference_in_changes_between_members_as_percent_of_their_mean_size": 18.3}, "RPBE against r²SCAN+rVV10": {"on_each_member's_sign": {"agree": 7, "disagree": 0}, "on_each_pair's_order": {"agree": 19, "disagree": 0, "too_close_to_tell": 2}, "mean_difference": -0.08, "mean_absolute_difference_as_percent_of_the_mean_size": 5.9, "mean_absolute_difference_in_changes_between_members_as_percent_of_their_mean_size": 16.0}}}, {"quantity": "the largest rise on the whole way from the reactants to the products, any desorption included, in eV", "methods_and_checks": ["Plane-wave PAW DFT on slabs in the DFT code, with no zero-point terms. A learned potential proposed the structures, r²SCAN+rVV10 converged them, and any other method is a single point on those. This sort of step missed our check against measurements. Against 3 measured activation energies of hydrides' and HCl's sticking on Si(001) and Ge(001), with zero-point terms added and the lowest of our mechanisms for each, r²SCAN+rVV10 was off by 0.33 eV on average (98% of their mean size), and too low in each. On the same structures the error was 0.26 eV (77%) in HSE06-D3(BJ), 0.21 eV (62%) in rev-vdW-DF2, 0.19 eV (57%) in RPBE. An apparent activation energy of sticking is only a rough measure of the saddle's energy from the gas. RPBE has no dispersion term, so can put a state that dispersion binds, as it does a large adsorbed molecule, far too high. The methods' agreement is therefore also counted without it."], "members": [{"member": "at two bonded surface atoms (bare Al and bare As)", "r²SCAN+rVV10": 1.37, "HSE06-D3(BJ)": 1.43, "rev-vdW-DF2": 1.32, "RPBE": 1.31, "ωB97M-V": 1.67}, {"member": "at two bonded surface atoms (bare Ga and bare As)", "r²SCAN+rVV10": 1.38, "HSE06-D3(BJ)": 1.44, "rev-vdW-DF2": 1.35, "RPBE": 1.34, "ωB97M-V": 1.69}, {"member": "at two bonded surface atoms (bare Ga and bare Bi)", "note": "Its own record lists a doubt.", "r²SCAN+rVV10": 1.62, "HSE06-D3(BJ)": 1.68, "rev-vdW-DF2": 1.49, "RPBE": 1.49, "ωB97M-V": 1.9}, {"member": "at two bonded surface atoms (bare Ga and bare N)", "note": "In its lowest product a fragment is also bonded to a further atom of the surface, and other members may have missed such a form.", "r²SCAN+rVV10": 0.98, "HSE06-D3(BJ)": 1.02, "rev-vdW-DF2": 0.92, "RPBE": 0.91, "ωB97M-V": 1.17}, {"member": "at two bonded surface atoms (bare Ga and bare P)", "r²SCAN+rVV10": 1.2, "HSE06-D3(BJ)": 1.26, "rev-vdW-DF2": 1.16, "RPBE": 1.15, "ωB97M-V": 1.52}, {"member": "at two bonded surface atoms (bare Ga and bare Sb)", "note": "In its lowest product a fragment is also bonded to a further atom of the surface, and other members may have missed such a form. Its reaction energy is for the product in which PH₂ goes to the Sb atom and H to the Ga atom, and its other values are for a path on which PH₂ goes to the Ga atom and H to the Sb atom.", "r²SCAN+rVV10": 1.47, "HSE06-D3(BJ)": 1.54, "rev-vdW-DF2": 1.35, "RPBE": 1.36, "ωB97M-V": 1.75}, {"member": "at two bonded surface atoms (bare In and bare As)", "note": "Its own record lists a doubt.", "r²SCAN+rVV10": 1.53, "HSE06-D3(BJ)": 1.6, "rev-vdW-DF2": 1.47, "RPBE": 1.43, "ωB97M-V": 1.8}], "agreement": {"margin": 0.03, "all methods but RPBE": {"on_each_member's_sign": {"agree": 7, "disagree": 0}, "on_each_pair's_order": {"agree": 17, "disagree": 0, "too_close_to_tell": 4}}, "all methods": {"on_each_member's_sign": {"agree": 7, "disagree": 0}, "on_each_pair's_order": {"agree": 17, "disagree": 0, "too_close_to_tell": 4}}, "HSE06-D3(BJ) against r²SCAN+rVV10": {"on_each_member's_sign": {"agree": 7, "disagree": 0}, "on_each_pair's_order": {"agree": 20, "disagree": 0, "too_close_to_tell": 1}, "mean_difference": 0.06, "mean_absolute_difference_as_percent_of_the_mean_size": 4.4, "mean_absolute_difference_in_changes_between_members_as_percent_of_their_mean_size": 4.1}, "rev-vdW-DF2 against r²SCAN+rVV10": {"on_each_member's_sign": {"agree": 7, "disagree": 0}, "on_each_pair's_order": {"agree": 17, "disagree": 0, "too_close_to_tell": 4}, "mean_difference": -0.07, "mean_absolute_difference_as_percent_of_the_mean_size": 5.1, "mean_absolute_difference_in_changes_between_members_as_percent_of_their_mean_size": 17.5}, "ωB97M-V against r²SCAN+rVV10": {"on_each_member's_sign": {"agree": 7, "disagree": 0}, "on_each_pair's_order": {"agree": 20, "disagree": 0, "too_close_to_tell": 1}, "mean_difference": 0.279, "mean_absolute_difference_as_percent_of_the_mean_size": 20.4, "mean_absolute_difference_in_changes_between_members_as_percent_of_their_mean_size": 18.3}, "RPBE against r²SCAN+rVV10": {"on_each_member's_sign": {"agree": 7, "disagree": 0}, "on_each_pair's_order": {"agree": 19, "disagree": 0, "too_close_to_tell": 2}, "mean_difference": -0.08, "mean_absolute_difference_as_percent_of_the_mean_size": 5.9, "mean_absolute_difference_in_changes_between_members_as_percent_of_their_mean_size": 16.0}}}, {"quantity": "the saddle's energy from the gas, in eV", "methods_and_checks": ["Plane-wave PAW DFT on slabs in the DFT code, with no zero-point terms. A learned potential proposed the structures, r²SCAN+rVV10 converged them, and any other method is a single point on those. This sort of step missed our check against measurements. Against 3 measured activation energies of hydrides' and HCl's sticking on Si(001) and Ge(001), with zero-point terms added and the lowest of our mechanisms for each, r²SCAN+rVV10 was off by 0.33 eV on average (98% of their mean size), and too low in each. On the same structures the error was 0.26 eV (77%) in HSE06-D3(BJ), 0.21 eV (62%) in rev-vdW-DF2, 0.19 eV (57%) in RPBE. An apparent activation energy of sticking is only a rough measure of the saddle's energy from the gas. RPBE has no dispersion term, so can put a state that dispersion binds, as it does a large adsorbed molecule, far too high. The methods' agreement is therefore also counted without it."], "members": [{"member": "at two bonded surface atoms (bare Al and bare As)", "r²SCAN+rVV10": 0.37, "HSE06-D3(BJ)": 0.27, "rev-vdW-DF2": 0.48, "RPBE": 0.91, "ωB97M-V": 0.71}, {"member": "at two bonded surface atoms (bare Ga and bare As)", "r²SCAN+rVV10": 0.56, "HSE06-D3(BJ)": 0.48, "rev-vdW-DF2": 0.69, "RPBE": 1.16, "ωB97M-V": 0.9}, {"member": "at two bonded surface atoms (bare Ga and bare Bi)", "note": "Its own record lists a doubt.", "r²SCAN+rVV10": 0.82, "HSE06-D3(BJ)": 0.74, "rev-vdW-DF2": 0.86, "RPBE": 1.35, "ωB97M-V": 1.13}, {"member": "at two bonded surface atoms (bare Ga and bare N)", "note": "In its lowest product a fragment is also bonded to a further atom of the surface, and other members may have missed such a form.", "r²SCAN+rVV10": 0.14, "HSE06-D3(BJ)": 0.07, "rev-vdW-DF2": 0.26, "RPBE": 0.7, "ωB97M-V": 0.38}, {"member": "at two bonded surface atoms (bare Ga and bare P)", "r²SCAN+rVV10": 0.36, "HSE06-D3(BJ)": 0.28, "rev-vdW-DF2": 0.48, "RPBE": 0.94, "ωB97M-V": 0.73}, {"member": "at two bonded surface atoms (bare Ga and bare Sb)", "note": "In its lowest product a fragment is also bonded to a further atom of the surface, and other members may have missed such a form. Its reaction energy is for the product in which PH₂ goes to the Sb atom and H to the Ga atom, and its other values are for a path on which PH₂ goes to the Ga atom and H to the Sb atom.", "r²SCAN+rVV10": 0.66, "HSE06-D3(BJ)": 0.6, "rev-vdW-DF2": 0.71, "RPBE": 1.2, "ωB97M-V": 0.98}, {"member": "at two bonded surface atoms (bare In and bare As)", "note": "Its own record lists a doubt.", "r²SCAN+rVV10": 0.72, "HSE06-D3(BJ)": 0.66, "rev-vdW-DF2": 0.83, "RPBE": 1.27, "ωB97M-V": 1.03}], "agreement": {"margin": 0.03, "all methods but RPBE": {"on_each_member's_sign": {"agree": 7, "disagree": 0}, "on_each_pair's_order": {"agree": 18, "disagree": 0, "too_close_to_tell": 3}}, "all methods": {"on_each_member's_sign": {"agree": 7, "disagree": 0}, "on_each_pair's_order": {"agree": 18, "disagree": 0, "too_close_to_tell": 3}}, "HSE06-D3(BJ) against r²SCAN+rVV10": {"on_each_member's_sign": {"agree": 7, "disagree": 0}, "on_each_pair's_order": {"agree": 20, "disagree": 0, "too_close_to_tell": 1}, "mean_difference": -0.0757, "mean_absolute_difference_as_percent_of_the_mean_size": 14.6, "mean_absolute_difference_in_changes_between_members_as_percent_of_their_mean_size": 5.6}, "rev-vdW-DF2 against r²SCAN+rVV10": {"on_each_member's_sign": {"agree": 7, "disagree": 0}, "on_each_pair's_order": {"agree": 18, "disagree": 0, "too_close_to_tell": 3}, "mean_difference": 0.0971, "mean_absolute_difference_as_percent_of_the_mean_size": 18.7, "mean_absolute_difference_in_changes_between_members_as_percent_of_their_mean_size": 13.8}, "ωB97M-V against r²SCAN+rVV10": {"on_each_member's_sign": {"agree": 7, "disagree": 0}, "on_each_pair's_order": {"agree": 20, "disagree": 0, "too_close_to_tell": 1}, "mean_difference": 0.319, "mean_absolute_difference_as_percent_of_the_mean_size": 61.4, "mean_absolute_difference_in_changes_between_members_as_percent_of_their_mean_size": 15.7}, "RPBE against r²SCAN+rVV10": {"on_each_member's_sign": {"agree": 7, "disagree": 0}, "on_each_pair's_order": {"agree": 20, "disagree": 0, "too_close_to_tell": 1}, "mean_difference": 0.557, "mean_absolute_difference_as_percent_of_the_mean_size": 107.4, "mean_absolute_difference_in_changes_between_members_as_percent_of_their_mean_size": 10.2}}}, {"quantity": "the adsorption energy, in eV", "methods_and_checks": ["Plane-wave PAW DFT on slabs in the DFT code, with no zero-point terms. A learned potential proposed the structures, r²SCAN+rVV10 converged them, and any other method is a single point on those. This sort of step missed our check against measurements. Against 3 measured activation energies of hydrides' and HCl's sticking on Si(001) and Ge(001), with zero-point terms added and the lowest of our mechanisms for each, r²SCAN+rVV10 was off by 0.33 eV on average (98% of their mean size), and too low in each. On the same structures the error was 0.26 eV (77%) in HSE06-D3(BJ), 0.21 eV (62%) in rev-vdW-DF2, 0.19 eV (57%) in RPBE. An apparent activation energy of sticking is only a rough measure of the saddle's energy from the gas. RPBE has no dispersion term, so can put a state that dispersion binds, as it does a large adsorbed molecule, far too high. The methods' agreement is therefore also counted without it."], "members": [{"member": "at two bonded surface atoms (bare Al and bare As)", "r²SCAN+rVV10": -1.0, "HSE06-D3(BJ)": -1.16, "rev-vdW-DF2": -0.84, "RPBE": -0.4, "ωB97M-V": -0.95}, {"member": "at two bonded surface atoms (bare Ga and bare As)", "r²SCAN+rVV10": -0.82, "HSE06-D3(BJ)": -0.96, "rev-vdW-DF2": -0.65, "RPBE": -0.18, "ωB97M-V": -0.78}, {"member": "at two bonded surface atoms (bare Ga and bare Bi)", "note": "Its own record lists a doubt.", "r²SCAN+rVV10": -0.81, "HSE06-D3(BJ)": -0.95, "rev-vdW-DF2": -0.63, "RPBE": -0.14, "ωB97M-V": -0.77}, {"member": "at two bonded surface atoms (bare Ga and bare N)", "note": "In its lowest product a fragment is also bonded to a further atom of the surface, and other members may have missed such a form.", "r²SCAN+rVV10": -0.84, "HSE06-D3(BJ)": -0.95, "rev-vdW-DF2": -0.67, "RPBE": -0.22, "ωB97M-V": -0.79}, {"member": "at two bonded surface atoms (bare Ga and bare P)", "r²SCAN+rVV10": -0.84, "HSE06-D3(BJ)": -0.97, "rev-vdW-DF2": -0.68, "RPBE": -0.21, "ωB97M-V": -0.8}, {"member": "at two bonded surface atoms (bare Ga and bare Sb)", "note": "In its lowest product a fragment is also bonded to a further atom of the surface, and other members may have missed such a form. Its reaction energy is for the product in which PH₂ goes to the Sb atom and H to the Ga atom, and its other values are for a path on which PH₂ goes to the Ga atom and H to the Sb atom.", "r²SCAN+rVV10": -0.81, "HSE06-D3(BJ)": -0.95, "rev-vdW-DF2": -0.64, "RPBE": -0.16, "ωB97M-V": -0.77}, {"member": "at two bonded surface atoms (bare In and bare As)", "note": "Its own record lists a doubt.", "r²SCAN+rVV10": -0.81, "HSE06-D3(BJ)": -0.95, "rev-vdW-DF2": -0.64, "RPBE": -0.16, "ωB97M-V": -0.77}], "agreement": {"margin": 0.03, "all methods but RPBE": {"on_each_member's_sign": {"agree": 7, "disagree": 0}, "on_each_pair's_order": {"agree": 6, "disagree": 0, "too_close_to_tell": 15}}, "all methods": {"on_each_member's_sign": {"agree": 7, "disagree": 0}, "on_each_pair's_order": {"agree": 6, "disagree": 0, "too_close_to_tell": 15}}, "HSE06-D3(BJ) against r²SCAN+rVV10": {"on_each_member's_sign": {"agree": 7, "disagree": 0}, "on_each_pair's_order": {"agree": 6, "disagree": 0, "too_close_to_tell": 15}, "mean_difference": -0.137, "mean_absolute_difference_as_percent_of_the_mean_size": 16.2, "mean_absolute_difference_in_changes_between_members_as_percent_of_their_mean_size": 25.8}, "rev-vdW-DF2 against r²SCAN+rVV10": {"on_each_member's_sign": {"agree": 7, "disagree": 0}, "on_each_pair's_order": {"agree": 6, "disagree": 0, "too_close_to_tell": 15}, "mean_difference": 0.169, "mean_absolute_difference_as_percent_of_the_mean_size": 19.9, "mean_absolute_difference_in_changes_between_members_as_percent_of_their_mean_size": 12.1}, "ωB97M-V against r²SCAN+rVV10": {"on_each_member's_sign": {"agree": 7, "disagree": 0}, "on_each_pair's_order": {"agree": 6, "disagree": 0, "too_close_to_tell": 15}, "mean_difference": 0.0429, "mean_absolute_difference_as_percent_of_the_mean_size": 5.1, "mean_absolute_difference_in_changes_between_members_as_percent_of_their_mean_size": 7.6}, "RPBE against r²SCAN+rVV10": {"on_each_member's_sign": {"agree": 7, "disagree": 0}, "on_each_pair's_order": {"agree": 6, "disagree": 0, "too_close_to_tell": 15}, "mean_difference": 0.637, "mean_absolute_difference_as_percent_of_the_mean_size": 75.2, "mean_absolute_difference_in_changes_between_members_as_percent_of_their_mean_size": 43.9}}}, {"quantity": "the reaction energy, in eV", "methods_and_checks": ["Plane-wave PAW DFT on slabs in the DFT code, with no zero-point terms. A learned potential proposed the structures, r²SCAN+rVV10 converged them, and any other method is a single point on those. This sort of step missed our check against measurements. Against 3 measured activation energies of hydrides' and HCl's sticking on Si(001) and Ge(001), with zero-point terms added and the lowest of our mechanisms for each, r²SCAN+rVV10 was off by 0.33 eV on average (98% of their mean size), and too low in each. On the same structures the error was 0.26 eV (77%) in HSE06-D3(BJ), 0.21 eV (62%) in rev-vdW-DF2, 0.19 eV (57%) in RPBE. An apparent activation energy of sticking is only a rough measure of the saddle's energy from the gas. RPBE has no dispersion term, so can put a state that dispersion binds, as it does a large adsorbed molecule, far too high. The methods' agreement is therefore also counted without it."], "members": [{"member": "at two bonded surface atoms (bare Al and bare As)", "r²SCAN+rVV10": -0.73, "HSE06-D3(BJ)": -0.89, "rev-vdW-DF2": -0.59, "RPBE": -0.17, "ωB97M-V": -0.73}, {"member": "at two bonded surface atoms (bare Ga and bare As)", "r²SCAN+rVV10": -0.56, "HSE06-D3(BJ)": -0.71, "rev-vdW-DF2": -0.4, "RPBE": 0.05, "ωB97M-V": -0.55}, {"member": "at two bonded surface atoms (bare Ga and bare Bi)", "note": "Its own record lists a doubt.", "r²SCAN+rVV10": 0.09, "HSE06-D3(BJ)": 0.0, "rev-vdW-DF2": 0.19, "RPBE": 0.67, "ωB97M-V": 0.14}, {"member": "at two bonded surface atoms (bare Ga and bare N)", "note": "In its lowest product a fragment is also bonded to a further atom of the surface, and other members may have missed such a form.", "r²SCAN+rVV10": -2.0, "HSE06-D3(BJ)": -2.19, "rev-vdW-DF2": -1.78, "RPBE": -1.32, "ωB97M-V": -1.97}, {"member": "at two bonded surface atoms (bare Ga and bare P)", "r²SCAN+rVV10": -0.9, "HSE06-D3(BJ)": -1.05, "rev-vdW-DF2": -0.76, "RPBE": -0.31, "ωB97M-V": -0.88}, {"member": "at two bonded surface atoms (bare Ga and bare Sb)", "note": "In its lowest product a fragment is also bonded to a further atom of the surface, and other members may have missed such a form. Its reaction energy is for the product in which PH₂ goes to the Sb atom and H to the Ga atom, and its other values are for a path on which PH₂ goes to the Ga atom and H to the Sb atom.", "r²SCAN+rVV10": -0.39, "HSE06-D3(BJ)": -0.52, "rev-vdW-DF2": -0.27, "RPBE": 0.27, "ωB97M-V": -0.31}, {"member": "at two bonded surface atoms (bare In and bare As)", "note": "Its own record lists a doubt.", "r²SCAN+rVV10": -0.48, "HSE06-D3(BJ)": -0.6, "rev-vdW-DF2": -0.34, "RPBE": 0.06, "ωB97M-V": -0.51}], "agreement": {"margin": 0.03, "all methods but RPBE": {"on_each_member's_sign": {"agree": 6, "disagree": 0, "too_close_to_tell": 1}, "on_each_pair's_order": {"agree": 21, "disagree": 0}}, "all methods": {"on_each_member's_sign": {"agree": 3, "disagree": 3, "too_close_to_tell": 1}, "on_each_pair's_order": {"agree": 20, "disagree": 0, "too_close_to_tell": 1}}, "HSE06-D3(BJ) against r²SCAN+rVV10": {"on_each_member's_sign": {"agree": 6, "disagree": 0, "too_close_to_tell": 1}, "on_each_pair's_order": {"agree": 21, "disagree": 0}, "mean_difference": -0.141, "mean_absolute_difference_as_percent_of_the_mean_size": 19.2, "mean_absolute_difference_in_changes_between_members_as_percent_of_their_mean_size": 5.3}, "rev-vdW-DF2 against r²SCAN+rVV10": {"on_each_member's_sign": {"agree": 7, "disagree": 0}, "on_each_pair's_order": {"agree": 21, "disagree": 0}, "mean_difference": 0.146, "mean_absolute_difference_as_percent_of_the_mean_size": 19.8, "mean_absolute_difference_in_changes_between_members_as_percent_of_their_mean_size": 5.8}, "ωB97M-V against r²SCAN+rVV10": {"on_each_member's_sign": {"agree": 7, "disagree": 0}, "on_each_pair's_order": {"agree": 21, "disagree": 0}, "mean_difference": 0.0229, "mean_absolute_difference_as_percent_of_the_mean_size": 4.3, "mean_absolute_difference_in_changes_between_members_as_percent_of_their_mean_size": 6.0}, "RPBE against r²SCAN+rVV10": {"on_each_member's_sign": {"agree": 4, "disagree": 3}, "on_each_pair's_order": {"agree": 20, "disagree": 0, "too_close_to_tell": 1}, "mean_difference": 0.603, "mean_absolute_difference_as_percent_of_the_mean_size": 81.9, "mean_absolute_difference_in_changes_between_members_as_percent_of_their_mean_size": 8.6}}}]}